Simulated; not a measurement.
{"formula": "WSe6ICl6", "space_group": "P-1", "property": "a calculation that gave no result", "of": {"calculation": "magnetocrystalline anisotropy", "settings": {"functional": "r2SCAN", "self-consistent": false}}, "method": {"name": "magnetocrystalline anisotropy, for the crystal as relaxed in r²SCAN+U+rVV10 (U = 3 eV on W)", "program": "dft"}, "notes": ["The remaining notes are on the crystal's structure and ground state.", "The magnetic orders were compared without spin–orbit coupling, which is strong on W, and can change which is lowest.", "r²SCAN+U+rVV10 can choose the wrong magnetic order, or give one to a crystal that really has none.", "A U can give moments to a compound with one d electron that really has none, as it does the metal SrVO₃, and VO₂, whose ions really pair."], "caution": "The crystal's structure or ground state is in some doubt; see the notes after the results.", "structure": {"cell": {"a": 6.666, "b": 7.407, "c": 8.014, "alpha": 92.51, "beta": 98.06, "gamma": 95.83}, "sites": [["W", "1a", 0, 0, 0], ["Se", "2i", 0.3533, 0.7215, 0.6235], ["Se", "2i", 0.4366, 0.4822, 0.2274], ["Se", "2i", 0.4762, 0.2449, 0.62], ["I", "1g", 0, 0.5, 0.5], ["Cl", "2i", 0.0841, 0.0131, 0.2939], ["Cl", "2i", 0.1244, 0.7181, 0.983], ["Cl", "2i", 0.3237, 0.1439, 0.9735]], "relaxed_in": "r²SCAN+U+rVV10 (U = 3 eV on W)", "starting_structure": "a calculated one from the Materials Project"}, "ground_state": {"method": "r²SCAN+U+rVV10", "program": "dft", "energy_above_hull_meV_per_atom": 0, "magnetic_order": "ferromagnetic", "kind_of_order_is_decided_in_this_method": false}, "notes_on_the_results": {"notes": ["The anisotropy is not settled, since second variation couldn't be solved, and self-consistent runs alone aren't made for an order of so low a symmetry. The finest k-mesh has 40 points, with a smearing of 0.05 eV.", "The remaining notes are on the crystal's structure and ground state.", "The magnetic order is undecided, since the lowest states are too close to rank with confidence.", "The gap depends on the order: in r²SCAN+U+rVV10 and on the same k-points, another state, with opposed spins and no net moment, has a gap that is 0.17 eV wider.", "The gap in r²SCAN+U+rVV10 may be too narrow, but a U on Mo or W can also open a gap in a crystal that is really a metal."]}, "run_times": {"this_calculation": ["r²SCAN single point with force-theorem magnetic anisotropy, stopped by an error (14 atoms, 30 k-points, spin-polarised): 45 s on 16 vCPUs (AMD EPYC).", "r²SCAN single point, 2 runs (14 atoms, spin-polarised): 25 s (30 k-points) and 34 s (40 k-points) on 16 vCPUs (AMD EPYC).", "pymatgen, Ewald sums of magnetic dipoles: 1 s on 4 vCPUs (AMD EPYC).", "Together these used 28 vCPU-minutes."]}}